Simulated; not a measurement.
{"formula": "CuAlOSe", "space_group": "P4/nmm", "property": "band gap", "method": {"name": "HSE06, without phonons or spin–orbit coupling", "program": "dft", "known_error": "In our tests HSE06 closed several narrow gaps, of up to 0.3 eV, and an optical one of 0.75 eV. A zero can also be false where the real crystal has a lower symmetry."}, "notes": ["The calculation keeps the crystal's symmetry, so it could miss a gap that needs orbitals or charges to order, or atoms to pair.", "The remaining notes are on the crystal's structure and ground state.", "r²SCAN puts Cu's and Ag's filled d levels too high, so such a compound's gap is typically 0.6 to 1.1 eV too narrow, and can close."], "structure": {"origin_choice": 2, "cell": {"a": 3.521, "c": 8.746}, "sites": [["Cu", "2a", 0.75, 0.25, 0], ["Al", "2c", 0.25, 0.25, 0.4087], ["O", "2b", 0.75, 0.25, 0.5], ["Se", "2c", 0.25, 0.25, 0.7985]], "relaxed_in": "r²SCAN", "starting_structure": "a calculated one from the Open Quantum Materials Database"}, "values": {"band_gap_eV": 0.0}, "ground_state": {"method": "r²SCAN", "program": "dft", "energy_above_hull_meV_per_atom": 447, "band_gap_eV": 0.0, "magnetic_order": "none"}, "notes_on_the_results": {"notes": ["The valence and conduction bands overlap, by at least 0.25 eV."]}, "run_times": {"this_property": ["HSE06 single point with band energies (8 atoms, 128 k-points, bands at 2 k-points): 34 s on 16 vCPUs (AMD EPYC).", "HSE06 single point (8 atoms, 128 k-points): 17 s on 16 vCPUs (AMD EPYC).", "Together these used 14 vCPU-minutes."]}}